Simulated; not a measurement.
{"material": "Fm-3m VN(100) on I4₁/amd Zr₉S₂(110)", "family": "joints between two conductors", "design": {"substrate": "Zr9S2", "film": "VN", "fit": 1}, "method": "One abrupt interface between two stoichiometric slabs in vacuum, at 0 K, with the film strained to the substrate. Indices are on the axes of each space group's standard setting. Each crystal was relaxed beforehand in r²SCAN+rVV10 in VASP. The learned potential PET-MAD ranked its faces and endings, and with D3 chose the arrangement, and but for magnetic metals and some other magnets set the film's thinning and inner displacements and each slab's far face, which DFT holds as they are. r²SCAN+rVV10 in our DFT code (PAW, 480 eV, dipole correction) relaxed up to 6 Å on each side of the interface, and the same atoms of each slab alone, for up to three pairs of endings. The values are those of the pair with the highest work of separation less the cost of its two cuts, which is the potential's less what the bare slabs gain in DFT.", "check_against_measurements": {"summary": "The works were compared with published values for 30 pairs. The 6 pairs of solid elements, whose values rest on estimated surface energies, were 0.27 J/m² off (root mean square), but the 24 of a metal on a carbide, nitride or boride, mostly measured as liquid drops and then raised by 28% (the median by which the solid metals' calculated surface energies exceed their liquids' measured surface tensions), were 1.3 J/m² too high on average, and their differences hardly beat predicting none (1.15 against 1.26 J/m²). The work functions of 41 faces, nearly all of elements, were 0.31 eV off, and 0.11 eV too low on average. Works between other compounds, and the distance, are unchecked. About a fifth of the library was added after this comparison: most of its magnets, ordered alloys and semimetals, every crystal of over 24 atoms, and those with Pr, Nd or a noble gas.", "properties": {"work of separation": {"bar": "missed, with an error in a change of 1.18 J/m², against a bar of 0.45 and 1.44 for predicting no change", "least_change_taken_as_resolved": "1.45 J/m²"}, "contact potential": {"bar": "missed, with an error in a change of 0.41 eV, against a bar of 0.30 and 0.82 for predicting no change", "least_change_taken_as_resolved": "0.45 eV"}}}, "warnings": ["VN is taken to have no magnetic order, and so has no spin here, whether or not r²SCAN would give it a moment.", "Only those faces of Zr₉S₂ that have small cells were tried, so it may have one of lower energy.", "Nothing tests how far the two crystals would react in time, or whether this interface could be grown. Other faces, endings or oxygen contents can give very different values."], "caution": "Some of these results are doubtful; see the notes after them.", "substrate": {"formula": "Zr9S2", "space_group": "I4_1/amd", "lattice_lengths_A": [9.785, 9.785, 19.189], "face": "(110)", "cells_in_the_ending": 1, "outer_planes_before_relaxing": "Zr₄, Zr₂ at 0.5 Å, Zr₂ at 0.9 Å, Zr₄ at 1.3 Å", "on_the_relaxed_bare_face": "each element's outermost atom lies at a depth of 0.0 Å for Zr and 2.1 Å for S", "bare_work_function_eV": 3.53}, "film": {"formula": "VN", "space_group": "Fm-3m", "lattice_lengths_A": [4.099, 4.099, 4.099], "face": "(100)", "cells_in_the_ending": 1, "outer_planes_before_relaxing": "VN, VN at 2.0 Å", "on_the_relaxed_bare_face": "each element's outermost atom lies at a depth of 0.0 Å for N and 0.3 Å for V", "note": "The lattice lengths are the unstrained crystal's, and the bare levels the strained film's.", "bare_work_function_eV": 3.73}, "fit": "16 cells of VN(100) on 1 of Zr₉S₂(110), with [011] along [1-11], in 132.8 Å² and 280 atoms; the film is strained by +3.7% and −4.8% in the plane and +0.6% along its normal", "values": {"work_of_separation_J_per_m2": 3.11, "shortest_distance_across_A": 2.05, "contact_potential_eV": 0.2}, "standard_errors": {}, "definitions": {"work_of_separation_J_per_m2": "The energy to part the interface into two relaxed slabs, with the film still strained.", "shortest_distance_across_A": "The shortest distance between an atom of the substrate and one of the film.", "contact_potential_eV": "The film's work function less the substrate's, on the bare faces that join."}, "search": ["the learned potential PET-MAD, with D3's dispersion, relaxed 48 placings of 3 pairs of endings, and has a work of separation of 3.27 J/m² for this one", "Zr₉S₂ ends, before relaxing and in one cell of its face, in Zr₄, Zr₂ at 0.5 Å, Zr₂ at 0.9 Å, Zr₄ at 1.3 Å", "VN ends, before relaxing and in one cell of its face, in VN, VN at 2.0 Å"], "other_endings": ["in the same DFT with Zr₉S₂ ending in Zr₂, Zr₄ at 0.8 Å, Zr₂S at 1.5 Å, Zr₂S₂ at 1.9 Å, which ranks 0.43 J/m² behind: contact potential +0.21 eV and work of separation 2.63 J/m², with a bare work function of 3.52 eV for Zr₉S₂ and N–Zr nearest across (its joined cell's furthest atom, of Zr, moved 1.23 Å; less sure, for a rearranged joined cell)", "in the same DFT with Zr₉S₂ ending in Zr₂S, Zr₂S₂ at 0.5 Å, Zr₂S at 0.9 Å, Zr₄ at 1.6 Å, which ranks 0.89 J/m² behind: contact potential +0.54 eV and work of separation 2.22 J/m², with a bare work function of 3.19 eV for Zr₉S₂ and N–Zr nearest across (its joined cell's furthest atom, of Zr, moved 1.12 Å; less sure, for the start of a reaction or of mixing)"], "bonding": "shortest distance across 2.05 Å (N–Zr, the film's atom first); contacts within 1.17 times their covalent radii and 0.7 Å of both atoms' shortest: N–Zr 14.3 per nm² at 2.05–2.76 Å, V–Zr 8.3 per nm² at 2.70–3.55 Å", "structure": {"cell_A": [[11.829, 0.0, 0.0], [-3.735, 11.224, 0.0], [0.0, 0.0, 38.4]], "symbols": "Zr Zr S Zr Zr S S S Zr Zr Zr Zr Zr Zr Zr Zr Zr Zr Zr Zr Zr Zr Zr Zr S Zr Zr S S S Zr Zr Zr Zr Zr Zr Zr Zr Zr Zr Zr Zr Zr Zr Zr Zr S Zr Zr S S S Zr Zr Zr Zr Zr Zr Zr Zr Zr Zr Zr Zr Zr Zr Zr Zr S Zr Zr S S S Zr Zr Zr Zr Zr Zr Zr Zr Zr Zr Zr Zr Zr Zr V N V N V N V N V N V N V N V N V N V N V N V N V N V N V N V N V N V N V N V N V N V N V N V N V N V N V N V N V N V N V N V N V N V N V N V N V N V N V N V N V N V N V N V N V N V N V N V N V N V N V N V N V N V N V N V N V N V N V N V N V N V N V N V N V N V N V N V N V N V N V N V N V N V N V N V N V N V N V N V N V N V N V N V N V N V N V N V N V N V N V N V N V N V N V N V N", "substrate_atoms": 88, "positions_from_the_learned_potential_A": [[0.34, 4.35, 6.79], [7.76, 6.86, 6.79], [5.92, 0.0, 6.84], [2.13, 6.82, 7.2], [5.95, 4.4, 7.2], [1.93, 2.4, 7.01], [6.16, 8.81, 7.0], [9.96, 5.61, 7.39], [3.73, 9.38, 7.6], [4.36, 1.85, 7.6], [-2.02, 11.13, 8.2], [10.1, 0.1, 8.2], [9.57, 3.21, 8.39], [-1.48, 8.01, 8.4], [5.17, 6.75, 8.59], [2.93, 4.47, 8.6], [0.93, 10.14, 8.92], [7.17, 1.09, 8.92], [0.51, 2.46, 9.37], [7.58, 8.77, 9.37], [8.17, 5.63, 9.48], [-0.06, 5.6, 9.47], [2.4, 7.42, 10.0], [5.7, 3.8, 10.0], [8.09, 11.22, 10.21], [4.27, 9.8, 10.45], [3.83, 1.43, 10.45], [8.11, 3.07, 10.54], [-0.01, 8.16, 10.54], [4.05, 5.61, 10.84], [9.62, 1.04, 11.0], [-1.53, 10.18, 11.0], [9.39, 7.27, 11.55], [-1.29, 3.96, 11.55], [1.86, 4.38, 11.72], [6.23, 6.84, 11.71], [6.53, 1.43, 12.03], [1.57, 9.79, 12.03], [7.48, 9.79, 12.45], [0.61, 1.43, 12.45], [0.32, 6.84, 12.78], [7.77, 4.39, 12.78], [4.6, 3.96, 12.96], [3.49, 7.26, 12.96], [4.41, 10.22, 13.48], [3.68, 1.0, 13.48], [-1.87, 5.61, 13.67], [9.74, 1.51, 13.97], [-1.64, 9.72, 13.97], [5.89, 8.17, 13.97], [2.2, 3.05, 13.97], [2.18, 11.22, 14.28], [-0.22, 3.82, 14.48], [8.29, 7.4, 14.51], [5.8, 5.6, 15.12], [2.28, 5.59, 15.12], [1.73, 8.72, 15.08], [6.42, 2.47, 15.09], [1.2, 1.1, 15.38], [6.82, 10.12, 15.55], [8.68, 4.71, 15.95], [-0.63, 6.59, 15.87], [4.41, 8.1, 16.25], [3.7, 3.05, 16.19], [0.47, 11.2, 16.31], [3.9, 11.2, 16.41], [10.12, 1.95, 16.74], [-2.11, 9.32, 16.7], [4.04, 5.56, 17.12], [0.23, 4.34, 17.58], [7.67, 7.08, 17.81], [0.31, 8.61, 17.22], [7.64, 2.63, 17.32], [0.04, 0.15, 17.4], [1.9, 6.88, 18.22], [6.0, 4.25, 18.64], [5.44, 1.34, 18.73], [2.71, 9.68, 18.74], [5.73, 9.84, 18.9], [2.33, 1.26, 18.38], [-1.23, 7.0, 18.99], [9.08, 4.23, 19.01], [2.92, 4.17, 19.04], [4.92, 6.94, 19.19], [8.49, 1.3, 19.33], [-0.22, 9.94, 19.27], [-3.19, 9.79, 19.29], [-0.27, 1.8, 19.37], [3.42, 1.08, 31.36], [-1.74, 10.94, 31.61], [1.62, 2.66, 29.56], [3.22, 1.23, 29.44], [3.31, 1.16, 27.41], [1.73, 2.56, 27.41], [1.44, 2.81, 25.5], [3.13, 1.29, 25.38], [3.15, 1.29, 23.37], [1.53, 2.72, 23.44], [1.38, 2.83, 21.53], [3.63, 0.84, 20.09], [-0.12, 9.5, 31.36], [-1.55, 8.14, 31.61], [-1.92, 11.08, 29.56], [-0.32, 9.65, 29.44], [-0.23, 9.57, 27.41], [-1.81, 10.98, 27.41], [-2.09, 11.19, 25.49], [-0.46, 9.74, 25.37], [-0.51, 9.84, 23.27], [-2.0, 11.12, 23.35], [1.96, 0.2, 21.29], [-0.39, 9.74, 21.38], [0.07, 6.7, 31.36], [-1.35, 5.33, 31.61], [-1.73, 8.27, 29.56], [-0.13, 6.84, 29.44], [-0.04, 6.77, 27.41], [-1.61, 8.17, 27.41], [-1.8, 8.26, 25.45], [-0.19, 6.89, 25.34], [-0.13, 6.81, 23.2], [-1.73, 8.28, 23.4], [-1.88, 8.38, 21.44], [-0.3, 6.93, 21.14], [0.27, 3.89, 31.36], [10.67, 2.52, 31.61], [-1.54, 5.46, 29.56], [0.07, 4.04, 29.44], [0.16, 3.96, 27.41], [-1.42, 5.37, 27.41], [-1.72, 5.63, 25.49], [-0.08, 4.14, 25.35], [-0.1, 4.15, 23.27], [-1.66, 5.54, 23.39], [-1.48, 5.42, 21.41], [-0.12, 4.05, 21.1], [6.38, 1.08, 31.36], [1.22, 10.94, 31.61], [4.57, 2.66, 29.56], [6.18, 1.23, 29.44], [6.27, 1.16, 27.41], [4.69, 2.56, 27.41], [4.47, 2.73, 25.48], [6.04, 1.33, 25.32], [6.03, 1.37, 23.14], [4.52, 2.68, 23.28], [4.31, 2.49, 21.21], [6.14, 1.31, 21.05], [2.83, 9.5, 31.36], [1.41, 8.14, 31.61], [1.03, 11.08, 29.56], [2.63, 9.65, 29.44], [2.73, 9.57, 27.41], [1.15, 10.98, 27.41], [0.96, 11.09, 25.46], [2.55, 9.68, 25.33], [2.61, 9.6, 23.22], [1.0, 11.09, 23.38], [1.07, 11.15, 21.41], [2.48, 9.7, 21.09], [3.03, 6.7, 31.36], [1.6, 5.33, 31.61], [1.23, 8.27, 29.56], [2.83, 6.84, 29.44], [2.92, 6.77, 27.41], [1.34, 8.17, 27.41], [1.05, 8.4, 25.48], [2.68, 6.93, 25.3], [2.65, 6.95, 23.11], [1.13, 8.32, 23.31], [1.24, 8.15, 21.28], [2.73, 6.86, 20.94], [3.22, 3.89, 31.36], [1.8, 2.52, 31.61], [1.42, 5.46, 29.56], [3.02, 4.04, 29.44], [3.12, 3.96, 27.41], [1.54, 5.37, 27.41], [1.37, 5.47, 25.44], [2.95, 4.09, 25.34], [3.03, 3.99, 23.19], [1.39, 5.46, 23.28], [1.19, 5.56, 21.26], [2.86, 4.05, 21.18], [9.33, 1.08, 31.36], [4.17, 10.94, 31.61], [7.53, 2.66, 29.56], [9.13, 1.23, 29.44], [9.22, 1.16, 27.41], [7.65, 2.56, 27.41], [7.37, 2.77, 25.48], [9.01, 1.29, 25.39], [9.1, 1.16, 23.33], [7.45, 2.71, 23.34], [7.26, 2.87, 21.36], [8.93, 1.31, 21.41], [5.79, 9.5, 31.36], [4.37, 8.14, 31.61], [3.99, 11.08, 29.56], [5.59, 9.65, 29.44], [5.68, 9.57, 27.41], [4.11, 10.98, 27.41], [3.77, 11.2, 25.49], [5.43, 9.73, 25.34], [5.43, 9.79, 23.22], [3.86, 11.13, 23.41], [3.93, 10.96, 21.43], [5.52, 9.67, 21.19], [5.99, 6.7, 31.36], [4.56, 5.33, 31.61], [4.18, 8.27, 29.56], [5.79, 6.84, 29.44], [5.88, 6.77, 27.41], [4.3, 8.17, 27.41], [4.11, 8.25, 25.44], [5.71, 6.89, 25.33], [5.77, 6.79, 23.18], [4.15, 8.25, 23.32], [3.98, 8.42, 21.35], [5.58, 6.91, 21.24], [6.18, 3.89, 31.36], [4.76, 2.52, 31.61], [4.38, 5.46, 29.56], [5.98, 4.04, 29.44], [6.07, 3.96, 27.41], [4.5, 5.37, 27.41], [4.21, 5.61, 25.48], [5.85, 4.13, 25.31], [5.87, 4.12, 23.18], [4.28, 5.51, 23.34], [4.41, 5.27, 21.34], [5.83, 4.07, 21.06], [0.46, 1.08, 31.36], [7.13, 10.94, 31.61], [10.49, 2.66, 29.56], [0.26, 1.23, 29.44], [0.35, 1.16, 27.41], [10.61, 2.56, 27.41], [10.34, 2.75, 25.48], [0.13, 1.32, 25.38], [0.29, 1.22, 23.31], [10.42, 2.65, 23.45], [10.2, 2.82, 21.53], [0.11, 1.34, 21.41], [-3.08, 9.5, 31.36], [7.32, 8.14, 31.61], [6.95, 11.08, 29.56], [8.55, 9.65, 29.44], [8.64, 9.57, 27.41], [7.06, 10.98, 27.41], [6.83, 11.09, 25.46], [8.46, 9.7, 25.37], [8.53, 9.58, 23.27], [6.93, 11.07, 23.4], [6.78, 11.16, 21.4], [8.51, 9.81, 21.36], [8.94, 6.7, 31.36], [7.52, 5.33, 31.61], [7.14, 8.27, 29.56], [8.74, 6.84, 29.44], [8.84, 6.77, 27.41], [7.26, 8.17, 27.41], [6.96, 8.42, 25.48], [8.58, 6.94, 25.31], [8.58, 6.98, 23.17], [7.02, 8.32, 23.33], [7.13, 8.19, 21.31], [8.73, 6.95, 20.99], [9.14, 3.89, 31.36], [7.71, 2.52, 31.61], [7.34, 5.46, 29.56], [8.94, 4.04, 29.44], [9.03, 3.96, 27.41], [7.45, 5.37, 27.41], [7.24, 5.49, 25.46], [8.83, 4.11, 25.35], [8.88, 4.06, 23.23], [7.3, 5.48, 23.27], [7.27, 5.69, 21.19], [8.8, 4.19, 21.18]], "relaxed_positions_A": [[0.34, 4.35, 6.79], [7.76, 6.86, 6.79], [5.92, 0.0, 6.84], [2.13, 6.82, 7.2], [5.95, 4.4, 7.2], [1.93, 2.4, 7.01], [6.16, 8.81, 7.0], [9.96, 5.61, 7.39], [3.73, 9.38, 7.6], [4.36, 1.85, 7.6], [-2.02, 11.13, 8.2], [10.1, 0.1, 8.2], [9.57, 3.21, 8.39], [-1.48, 8.01, 8.4], [5.17, 6.75, 8.59], [2.93, 4.47, 8.6], [0.93, 10.14, 8.92], [7.17, 1.09, 8.92], [0.51, 2.46, 9.37], [7.58, 8.77, 9.37], [8.17, 5.63, 9.48], [-0.06, 5.6, 9.47], [2.4, 7.42, 10.0], [5.7, 3.8, 10.0], [8.09, 11.22, 10.21], [4.27, 9.8, 10.45], [3.83, 1.43, 10.45], [8.11, 3.07, 10.54], [-0.01, 8.16, 10.54], [4.05, 5.61, 10.84], [9.62, 1.04, 11.0], [-1.53, 10.18, 11.0], [9.39, 7.27, 11.55], [-1.29, 3.96, 11.55], [1.86, 4.38, 11.72], [6.23, 6.84, 11.71], [6.53, 1.43, 12.03], [1.57, 9.79, 12.03], [7.48, 9.79, 12.45], [0.61, 1.43, 12.45], [0.32, 6.84, 12.78], [7.77, 4.39, 12.78], [4.6, 3.96, 12.96], [3.49, 7.26, 12.96], [4.41, 10.22, 13.48], [3.68, 1.0, 13.48], [-1.87, 5.61, 13.67], [9.74, 1.51, 13.97], [-1.64, 9.72, 13.97], [5.89, 8.17, 13.97], [2.2, 3.05, 13.97], [2.18, 11.22, 14.28], [-0.23, 3.81, 14.48], [8.27, 7.39, 14.52], [5.79, 5.61, 15.12], [2.26, 5.58, 15.13], [1.71, 8.7, 15.08], [6.4, 2.47, 15.1], [1.16, 1.07, 15.38], [6.84, 10.15, 15.53], [8.7, 4.68, 15.97], [-0.66, 6.59, 15.86], [4.42, 8.14, 16.24], [3.69, 3.05, 16.18], [0.46, 11.18, 16.32], [3.87, 11.2, 16.45], [10.11, 1.93, 16.78], [-2.18, 9.28, 16.71], [4.05, 5.58, 17.09], [0.23, 4.29, 17.47], [7.65, 7.07, 17.67], [0.23, 8.6, 17.23], [7.63, 2.61, 17.32], [0.02, 0.14, 17.45], [1.87, 6.86, 18.09], [6.0, 4.26, 18.7], [5.38, 1.37, 18.73], [2.76, 9.68, 18.88], [5.73, 9.85, 18.95], [2.32, 1.26, 18.41], [-1.29, 6.98, 19.04], [9.06, 4.25, 19.05], [2.9, 4.2, 19.02], [4.87, 6.94, 19.21], [8.43, 1.32, 19.39], [-0.21, 9.97, 19.3], [-3.18, 9.76, 19.34], [-0.24, 1.89, 19.4], [3.45, 1.08, 31.42], [-1.71, 10.93, 31.67], [1.65, 2.65, 29.62], [3.25, 1.22, 29.5], [3.34, 1.15, 27.47], [1.77, 2.55, 27.47], [1.47, 2.8, 25.55], [3.15, 1.29, 25.43], [3.21, 1.29, 23.37], [1.6, 2.73, 23.44], [1.46, 2.82, 21.52], [3.63, 0.89, 20.13], [-0.09, 9.49, 31.42], [-1.51, 8.13, 31.67], [-1.89, 11.07, 29.62], [-0.29, 9.64, 29.5], [-0.2, 9.57, 27.47], [-1.77, 10.97, 27.47], [-2.1, 11.23, 25.57], [-0.42, 9.75, 25.42], [-0.46, 9.83, 23.32], [-1.95, 11.1, 23.42], [2.03, 0.17, 21.38], [-0.32, 9.72, 21.38], [0.1, 6.69, 31.42], [-1.32, 5.32, 31.67], [-1.7, 8.26, 29.62], [-0.1, 6.83, 29.5], [-0.0, 6.76, 27.47], [-1.58, 8.16, 27.47], [-1.71, 8.24, 25.51], [-0.14, 6.87, 25.38], [-0.07, 6.81, 23.24], [-1.66, 8.27, 23.44], [-1.79, 8.34, 21.49], [-0.25, 6.93, 21.09], [0.3, 3.88, 31.42], [10.7, 2.52, 31.67], [-1.5, 5.45, 29.62], [0.1, 4.03, 29.5], [0.19, 3.95, 27.47], [-1.39, 5.36, 27.47], [-1.69, 5.63, 25.55], [-0.02, 4.16, 25.41], [-0.04, 4.16, 23.32], [-1.6, 5.54, 23.41], [-1.4, 5.4, 21.45], [-0.04, 4.03, 21.13], [6.41, 1.08, 31.42], [1.25, 10.93, 31.67], [4.61, 2.65, 29.62], [6.21, 1.22, 29.5], [6.3, 1.15, 27.47], [4.72, 2.55, 27.47], [4.52, 2.73, 25.52], [6.07, 1.35, 25.35], [6.16, 1.33, 23.17], [4.62, 2.65, 23.34], [4.43, 2.52, 21.3], [6.25, 1.3, 20.99], [2.87, 9.49, 31.42], [1.44, 8.13, 31.67], [1.07, 11.07, 29.62], [2.67, 9.64, 29.5], [2.76, 9.57, 27.47], [1.18, 10.97, 27.47], [0.98, 11.14, 25.52], [2.58, 9.69, 25.39], [2.65, 9.6, 23.25], [1.05, 11.11, 23.41], [1.06, 11.21, 21.43], [2.55, 9.72, 21.13], [3.06, 6.69, 31.42], [1.64, 5.32, 31.67], [1.26, 8.26, 29.62], [2.86, 6.83, 29.5], [2.95, 6.76, 27.47], [1.38, 8.16, 27.47], [1.08, 8.41, 25.55], [2.73, 6.95, 25.34], [2.71, 6.96, 23.15], [1.17, 8.33, 23.35], [1.31, 8.15, 21.35], [2.85, 6.86, 20.99], [3.26, 3.88, 31.42], [1.83, 2.52, 31.67], [1.45, 5.45, 29.62], [3.06, 4.03, 29.5], [3.15, 3.95, 27.47], [1.57, 5.36, 27.47], [1.45, 5.48, 25.51], [2.99, 4.09, 25.36], [3.14, 3.97, 23.21], [1.47, 5.45, 23.31], [1.25, 5.58, 21.31], [2.91, 4.03, 21.16], [9.37, 1.08, 31.42], [4.21, 10.93, 31.67], [7.56, 2.65, 29.62], [9.17, 1.22, 29.5], [9.26, 1.15, 27.47], [7.68, 2.55, 27.47], [7.37, 2.8, 25.56], [9.06, 1.28, 25.45], [9.14, 1.22, 23.41], [7.51, 2.73, 23.37], [7.33, 2.91, 21.4], [8.97, 1.33, 21.44], [5.82, 9.49, 31.42], [4.4, 8.13, 31.67], [4.02, 11.07, 29.62], [5.62, 9.64, 29.5], [5.72, 9.57, 27.47], [4.14, 10.97, 27.47], [3.77, 11.23, 25.57], [5.46, 9.75, 25.4], [5.44, 9.79, 23.31], [3.89, 11.13, 23.46], [4.06, 10.93, 21.49], [5.65, 9.67, 21.2], [6.02, 6.69, 31.42], [4.59, 5.32, 31.67], [4.22, 8.26, 29.62], [5.82, 6.83, 29.5], [5.91, 6.76, 27.47], [4.33, 8.16, 27.47], [4.16, 8.25, 25.51], [5.75, 6.89, 25.38], [5.82, 6.8, 23.21], [4.2, 8.25, 23.38], [4.11, 8.44, 21.42], [5.62, 6.92, 21.22], [6.21, 3.88, 31.42], [4.79, 2.52, 31.67], [4.41, 5.45, 29.62], [6.01, 4.03, 29.5], [6.11, 3.95, 27.47], [4.53, 5.36, 27.47], [4.22, 5.62, 25.55], [5.89, 4.15, 25.34], [5.9, 4.15, 23.21], [4.33, 5.51, 23.37], [4.41, 5.27, 21.38], [5.89, 4.09, 21.06], [0.49, 1.08, 31.42], [7.16, 10.93, 31.67], [10.52, 2.65, 29.62], [0.29, 1.22, 29.5], [0.39, 1.15, 27.47], [10.64, 2.55, 27.47], [10.38, 2.78, 25.55], [0.17, 1.34, 25.41], [0.36, 1.2, 23.35], [10.53, 2.64, 23.5], [10.28, 2.8, 21.59], [0.17, 1.31, 21.39], [-3.05, 9.49, 31.42], [7.36, 8.13, 31.67], [6.98, 11.07, 29.62], [8.58, 9.64, 29.5], [8.67, 9.57, 27.47], [7.1, 10.97, 27.47], [6.9, 11.09, 25.49], [8.52, 9.69, 25.42], [8.57, 9.53, 23.32], [6.98, 11.06, 23.44], [6.77, 11.23, 21.51], [8.58, 9.77, 21.39], [8.98, 6.69, 31.42], [7.55, 5.32, 31.67], [7.18, 8.26, 29.62], [8.78, 6.83, 29.5], [8.87, 6.76, 27.47], [7.29, 8.16, 27.47], [6.99, 8.44, 25.55], [8.63, 6.96, 25.36], [8.63, 7.01, 23.23], [7.04, 8.33, 23.39], [7.18, 8.16, 21.4], [8.82, 6.92, 21.03], [9.17, 3.88, 31.42], [7.75, 2.52, 31.67], [7.37, 5.45, 29.62], [8.97, 4.03, 29.5], [9.06, 3.95, 27.47], [7.49, 5.36, 27.47], [7.31, 5.51, 25.52], [8.87, 4.11, 25.38], [8.98, 4.02, 23.26], [7.37, 5.48, 23.29], [7.3, 5.74, 21.28], [8.86, 4.19, 21.2]], "largest_force_eV_per_A": 0.071}, "notes_on_the_results": {"warnings": ["The joined cell has rearranged, moving an atom of N in VN by 1.2 Å, and another search could end elsewhere."]}, "run_times": ["structure search with the learned potential PET-MAD and D3 (280 atoms): 993 s on 16 vCPUs (AMD EPYC).", "r²SCAN+rVV10 relaxation of a slab in our DFT code, 8 runs (88 to 280 atoms): 165 to 3,552 s each on 16 vCPUs (AMD EPYC, Intel Xeon).", "r²SCAN+rVV10 single point of a slab in our DFT code, 4 runs (192 to 280 atoms): 203 to 828 s each on 60 vCPUs (Intel Xeon).", "r²SCAN+rVV10 single point of a slab in our DFT code, 3 runs (88 atoms): 151 to 198 s each on 16 vCPUs (AMD EPYC, Intel Xeon)."]}